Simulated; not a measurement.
{"formula": "Ca2FeB10", "space_group": "Pbam", "property": "relaxed structure and formation energy", "method": {"name": "r²SCAN", "program": "dft", "known_error": "On magnetic metals in our tests, it missed measured formation enthalpies by 0.08 eV per atom and volumes by 2% on average. Its competing phases and elements may have used any of our builds. Put on one zero, their energies agreed within 0.13 meV per atom in nine of ten, but about one magnetic run in fifty ended in another state."}, "notes": ["A learned potential took the relaxation's first steps, and DFT finished it. No distortion of lower symmetry was looked for, except any that an order of spins or orbitals brings, so the crystal may be unstable against one.", "The hull is built from a list of measured and predicted phases of these elements, in the same method. Most of those were relaxed by a learned potential and then loosely by DFT, which in a few left the potential's cell as it was.", "In our tests the cohesive energies of 22 transition metals missed by 0.4 eV per atom on average, and a compound carries its elements' errors in proportion.", "A label such as B1 counts that element's sites, in the structure's order.", "Our list of phases has no other structure of this formula, so none was compared.", "r²SCAN puts the magnetic metals Cr, Fe and Co too low in energy beside many of their compounds, so one that has been made can seem unstable, most of all where that element is among its competing phases. In our tests, the formation energies of CoSb, Co₂P, Zr₂Co, HfCo₂, FeGe, FeSi and Cr₃Si lay about 0.1 to 0.2 eV per atom above measured ones, but those of Pt's alloys with Cr or Fe (CrPt₃, FePt, FePt₃ and Fe₃Pt) lay about as far below.", "r²SCAN can give a metal moments that are too large, or that the real one lacks, and can choose the wrong order."], "caution": "Some of these results are doubtful; see the notes after them.", "structure": {"cell": {"a": 5.624, "b": 11.203, "c": 4.19}, "sites": [["Ca", "4g", 0.1851, 0.3607, 0], ["Fe", "2b", 0, 0, 0.5], ["B", "4h", 0.0272, 0.1868, 0.5], ["B", "4h", 0.1277, 0.5411, 0.5], ["B", "4h", 0.164, 0.6976, 0.5], ["B", "8i", 0.1987, 0.1134, 0.2022]], "relaxed_in": "r²SCAN", "before_relaxation": {"source": "a calculated one from the Alexandria database", "space_group": "Pbam", "cell": {"a": 5.643, "b": 11.256, "c": 4.172}, "sites": [["Ca", "4g", 0.1892, 0.3621, 0], ["Fe", "2b", 0, 0, 0.5], ["B", "4h", 0.0297, 0.1871, 0.5], ["B", "4h", 0.1274, 0.5408, 0.5], ["B", "4h", 0.1607, 0.6977, 0.5], ["B", "8i", 0.1997, 0.1133, 0.2016]]}}, "values": {"formation_energy_eV_per_atom": -0.4, "energy_above_hull_meV_per_atom": 44, "cohesive_energy_eV_per_atom": 5.84, "band_gap_eV": 0.0, "states_at_fermi_level_per_eV_per_atom": 0.03, "unenhanced_sommerfeld_coefficient_mJ_per_K2_per_mol_of_atoms": 0.07, "density_g_per_cm3": 3.07, "volume_Å3_per_atom": 10.15, "magnetic_order": "antiferromagnetic", "kind_of_order_is_decided_in_this_method": true, "net_moment_μB_per_formula_unit": 0.0, "dimensions_of_bonding": 3, "is_polar": false, "nearest_neighbours_Å": {"B–B": 1.68, "Fe–B": 2.1, "Ca–B": 2.88}, "neighbours": {"Ca": "20 B at 2.88 to 3.03 Å and 2 Fe at 3.16 Å", "Fe": "8 B (6 at 2.10 and 2 at 2.14 Å) and 4 Ca at 3.16 Å", "B1": "4 B (1 at 1.68, 1 at 1.74 and 2 at 1.78 Å), 1 Fe at 2.10 Å and 4 Ca (2 at 2.89 and 2 at 3.00 Å)", "B2": "4 B (1 at 1.71, 1 at 1.77 and 2 at 1.78 Å), 1 Fe at 2.14 Å and 4 Ca (2 at 2.93 and 2 at 2.95 Å)", "B3": "5 B (1 at 1.68, 3 at 1.74 and 1 at 1.77 Å) and 4 Ca (2 at 2.91 and 2 at 2.94 Å)", "B4": "4 B (1 at 1.69, 1 at 1.74 and 2 at 1.78 Å), 1 Fe at 2.10 Å and 4 Ca at 2.88 to 3.03 Å"}, "shortest_distances_of_other_pairs_Å": {"Ca–Ca": 3.75}, "lowest_mixture_of_other_formulas": [{"formula": "CaB4", "space_group": "P4/mbm", "share_of_atoms": 0.481, "formation_energy_eV_per_atom": -0.466, "structure_is_from": "the Materials Project"}, {"formula": "CaB6", "space_group": "Pm-3m", "share_of_atoms": 0.404, "formation_energy_eV_per_atom": -0.477, "structure_is_from": "the Materials Project"}, {"formula": "Fe2B", "space_group": "I4/mcm", "share_of_atoms": 0.115, "formation_energy_eV_per_atom": -0.243, "structure_is_from": "the Materials Project"}], "energy_above_that_mixture_meV_per_atom": 44}, "notes_on_the_results": {"notes": ["The states at the Fermi level are averaged over about 0.1 eV. Its bands overlap so little that this average may be what gives it most of them, so they and the Sommerfeld coefficient are only rough.", "The formation energy is relative to fcc Ca, ferromagnetic bcc Fe and α-rhombohedral B.", "It has no gap, as the valence and conduction bands overlap, by at least 0.18 eV."]}, "run_times": {"relaxation_and_ground_state": ["The learned potential PET-OMat, first guess at the structure, which DFT may not use (26 atoms): 10 s on 4 vCPUs (AMD EPYC).", "r²SCAN single point (26 atoms, 32 k-points, spin-polarised): 18 s on 4 vCPUs (AMD EPYC).", "r²SCAN single point, 23 runs: from 8 s (26 atoms, 180 k-points, light settings) to 80 s (52 atoms, 192 k-points, spin-polarised) on 16 vCPUs (AMD EPYC), summing to 9.4 min.", "r²SCAN relaxation (26 atoms, 168 k-points, spin-polarised, 6 steps): 27 s on 16 vCPUs (AMD EPYC).", "r²SCAN single point with band energies, 2 runs (52 atoms, 192 k-points, spin-polarised): 82 s (bands at 16 k-points) and 2.8 min (bands at 98 k-points) on 16 vCPUs (AMD EPYC).", "Together these used 3.8 vCPU-hours."]}}